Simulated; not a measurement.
{"formula": "KCuZnF6", "space_group": "Imma", "property": "magnetic ordering temperature, exchange couplings and magnons", "method": {"name": "r²SCAN fit to collinear orders' energies, with a classical Monte Carlo", "program": "The DFT code and UppASD 6.0.2", "known_error": "Our tests had too few crystals with such spins to give its error."}, "notes": ["The couplings are from the energies of collinear orders, with the relaxed crystal held. 14 runs were made, in cells of up to 36 atoms. The k-meshes have 32 to 72 points.", "The Curie–Weiss temperature is much rougher than an ordering temperature, and can have the wrong sign where couplings compete.", "With the same couplings, quantum spins S would have mean-field and Curie–Weiss temperatures (S + 1)/S times as large as these classical ones.", "The remaining notes are on the crystal's structure and ground state.", "r²SCAN can choose the wrong magnetic order, or give one to a crystal that really has none."], "caution": "Some of these results are doubtful; see the notes after them.", "values": {"neel_temperature_K": null}, "structure": {"cell": {"a": 7.066, "b": 7.193, "c": 10.226}, "sites": [["K", "4e", 0, 0.25, 0.603], ["Cu", "4a", 0, 0, 0], ["Zn", "4c", 0.25, 0.25, 0.25], ["F", "4e", 0, 0.25, 0.3327], ["F", "4e", 0, 0.25, 0.9453], ["F", "16j", 0.1922, 0.0405, 0.1236]], "relaxed_in": "r²SCAN", "starting_structure": "a calculated one from the Alexandria database"}, "ground_state": {"method": "r²SCAN", "program": "dft", "energy_above_hull_meV_per_atom": 9, "magnetic_order": "antiferromagnetic"}, "notes_on_the_results": {"notes": ["This fit gave KCuF₃ five times its measured temperature, so with spins on Cu none of the figures below is given as a value.", "They are fitted to E = −Σ J e·e over pairs of unit vectors, so a positive J favours parallel spins. There are 6 couplings, out to 7.2 Å, which take in those of longer bonds. Of the couplings, 2 are too small to tell from none, and taken as none. The fit misses the energies by 0.31 meV per spin, where those energies span 94 meV per spin. The spins are Cu 2.0 μB, by the orders' net moments.", "The chief couplings in meV, each with the first atom's number of such neighbours and how their spins lie: Cu–Cu −45.3 (2 at 3.60 Å, opposed), −0.39 (4 at 6.22 Å, parallel), −1.3 (2 at 7.18 Å, parallel), −0.7 (4 at 7.18 Å, opposed).", "All of one atom's couplings add up to: Cu +89.3 meV. In such a sum each counts as positive where it favours this order. In the model, parallel spins lie 93 meV per spin above this order, with the structure held.", "In the model this order is stable against every small turn, so no spiral, canting or other order lies lower.", "In a classical Monte Carlo (UppASD) it orders at 54 K, against 345 K in mean field. In one direction the order has next to no stiffness, so the Monte Carlo's figure depends much on the shape of the sample that was simulated, and isn't given as a value. The Curie–Weiss temperature is −378 K for these classical spins.", "Magnons, by UppASD's linear spin-wave theory without anisotropy: their band is 88 meV wide, and long waves travel at 48 km/s in the fastest direction and 5.9 in the slowest.", "The remaining notes are on the crystal's structure and ground state.", "Without a U, the gap in r²SCAN of a compound with moments on an open d shell can be several times too narrow."]}, "run_times": {"this_property": ["r²SCAN single point, 13 runs (spin-polarised): from 13 s (36 atoms, 36 k-points) to 40 s (36 atoms, 32 k-points) on 16 vCPUs (Intel Xeon), summing to 5.7 min.", "r²SCAN single point (18 atoms, 72 k-points, spin-polarised): 33 s on 4 vCPUs (Intel Xeon).", "UppASD, classical Heisenberg Monte Carlo temperature scan with the model's ground state and spin waves (4 spins and 24 couplings per cell, supercells of some thousands of spins): 20 s on 16 vCPUs (AMD EPYC).", "Together these used 98 vCPU-minutes."]}}